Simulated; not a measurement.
{"formula": "C10H12CuN2O8S2", "space_group": "P2_1/c", "property": "effective masses", "method": {"name": "r²SCAN+rVV10 without spin–orbit coupling or phonons, as the bare bands' conductivity masses, averaged over each edge's carriers at 300 K", "program": "The DFT code and BoltzTraP2 26.3.1"}, "notes": ["The layers lie in the bc plane.", "A carrier's mass is the harmonic mean over directions.", "The distance to the next band is the least at one k-point, among the states within 0.1 eV of the edge.", "A density-of-states mass is that of one band with both spins which would hold as many carriers.", "The moments are held in their order, which a real crystal may have lost at 300 K. Another order, even of nearly the same energy, can halve or double a heavy mass.", "Values are capped at 50 mₑ. A heavier mass is only rough, and the interpolation's noise can make it far too light.", "Coordinates of k are in the reciprocal axes of the conventional cell.", "The remaining notes are on the crystal's structure and ground state.", "r²SCAN binds monovalent Cu in oxides too weakly against divalent Cu and the metal, by about 0.1 eV for each Cu atom in our test against measurement. So it makes Cu₂O unstable against CuO and Cu, though the real one is stable.", "Without a U, the gap in r²SCAN+rVV10 of a compound with moments on an open d shell can be several times too narrow.", "r²SCAN+rVV10 can choose the wrong magnetic order, or give one to a crystal that really has none."], "caution": "Some of these results are doubtful; see the notes after them.", "values": {"electron_mass_mₑ": 24, "electron_masses_by_direction_mₑ": {"at 2° from c": 9.6, "at 2° from the normal to the bc plane": "over 50", "along b": "over 50"}, "electron_mass_within_layers_mₑ": 18, "electron_density_of_states_mass_mₑ": 12, "effective_density_of_conduction_states_at_300_K_per_cm3": 9.9e+20, "conduction_bottom_at": "near k = (0.06, 0.02, −0.42)", "distance_to_the_next_conduction_band_of_its_spin_eV": 0.0, "distance_to_the_conduction_bottom_of_the_other_spin_eV": 1.36, "hole_mass_mₑ": 9.8, "hole_masses_by_direction_mₑ": {"along c": 3.8, "along b": 26, "normal to the bc plane": "over 50"}, "hole_mass_within_layers_mₑ": 6.6, "hole_density_of_states_mass_mₑ": 6.5, "effective_density_of_valence_states_at_300_K_per_cm3": 4.2e+20, "valence_top_at": "Γ", "distance_to_the_next_valence_band_of_its_spin_eV": 0.0, "distance_to_the_valence_top_of_the_other_spin_eV": 0.07}, "structure": {"cell": {"a": 8.931, "b": 8.743, "c": 9.999, "beta": 119.63}, "sites": [["N", "4e", 0.1358, 0.0368, 0.2244], ["H", "4e", 0.0336, 0.6473, 0.783], ["H", "4e", 0.2167, 0.5148, 0.3991], ["H", "4e", 0.246, 0.2253, 0.1841], ["H", "4e", 0.2877, 0.5795, 0.5655], ["H", "4e", 0.4299, 0.1103, 0.6568], ["H", "4e", 0.4422, 0.2196, 0.9629], ["Cu", "2a", 0, 0, 0], ["C", "4e", 0.1258, 0.5544, 0.8275], ["C", "4e", 0.229, 0.5295, 0.9838], ["C", "4e", 0.2463, 0.1549, 0.2731], ["C", "4e", 0.3464, 0.0902, 0.5352], ["C", "4e", 0.3541, 0.1847, 0.4278], ["O", "4e", 0.0467, 0.7209, 0.0437], ["O", "4e", 0.2213, 0.0066, 0.9976], ["O", "4e", 0.2442, 0.5452, 0.246], ["O", "4e", 0.3572, 0.7404, 0.6689], ["S", "4e", 0.2161, 0.6487, 0.1214]], "relaxed_in": "r²SCAN+rVV10", "starting_structure": "a measured one from the Crystallography Open Database"}, "ground_state": {"method": "r²SCAN+rVV10", "program": "dft", "energy_above_hull_meV_per_atom": 223, "magnetic_order": "ferromagnetic", "kind_of_order_is_decided_in_this_method": false}, "notes_on_the_results": {"notes": ["Electrons, whose edge lies at a point near k = (0.06, 0.02, −0.42): 9.61 mₑ at 2° from c, 98 at 2° from the normal to the bc plane and 100 along b, with a harmonic mean of 24.2. Within the layers the mass runs from 9.61 mₑ along c to 100 along b, with a harmonic mean of 17.6, or 16.1 with the heavier counted as 50. Their density-of-states mass, that of one band with both spins which would hold as many carriers as all their valleys do, is 11.6 mₑ. At the edge's own wavevector, the next band of its spin lies 0.02 eV higher. Among the states within 0.1 eV of the edge, that vertical distance falls to zero. The other spin's edge lies about 1.36 eV higher.", "Holes, whose edge lies at Γ: 3.81 mₑ along c, 25.9 along b and 220 normal to the bc plane, with a harmonic mean of 9.81. Within the layers the mass runs from 3.81 mₑ along c to 25.9 along b, with a harmonic mean of 6.64. Their density-of-states mass, that of one band with both spins which would hold as many carriers as all their valleys do, is 6.51 mₑ. At the edge's own wavevector, the next band of its spin lies 0.09 eV lower. Among the states within 0.1 eV of the edge, that vertical distance falls to zero. The other spin's edge lies about 0.07 eV lower.", "The gap of these bands, 1.96 eV, is well under HSE06's, 4.36, but HSE06 can overstate the gaps of such compounds, so either may be the nearer.", "The remaining notes are on the crystal's structure and ground state.", "The magnetic order is undecided, since the lowest states are too close to rank with confidence.", "The gap depends on the order: in r²SCAN+rVV10 and on the same k-points, another state, with opposed spins and no net moment, has a gap that is 0.06 eV wider."], "on_the_method": {"known_error": "We have no test on magnets or on bands as narrow as its electrons' and holes', whose masses depend strongly on the functional, and whose real carriers often hop as small polarons."}}, "run_times": {"this_property": ["r²SCAN+rVV10 single point with band energies, 5 runs (70 atoms, 72 k-points, spin-polarised): from 45 s (bands at 1 k-point) to 3.6 min (bands at 320 k-points) on 16 vCPUs (AMD EPYC), summing to 11 min.", "BoltzTraP2, band interpolation and Boltzmann transport (70 atoms, 6 bands, 191 irreducible k-points): 2 s on 4 vCPUs (AMD EPYC).", "Together these used 3.0 vCPU-hours."]}}